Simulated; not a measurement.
{"formula": "BaSr2Cu3O6", "space_group": "P4/mmm", "property": "Bader charges", "method": {"name": "r²SCAN+U (U = 3 eV on Cu), with Bader's analysis of the density", "program": "our DFT code", "known_error": "In our tests on over 100 crystals, our DFT code's and VASP's mean charges of an element differed by 0.01 e in the median, and by about 0.3 e at most, in perchlorates, where our DFT code's match a calculation with all the electrons."}, "notes": ["Sites are numbered by element in the order of the structure's list, and are given only where an element's atoms differ by 0.05 e or more.", "A Bader charge is not an oxidation state: in a salt it's usually smaller, and in an alloy it also counts how the atoms share the space.", "Our own script averages the atoms' charges, and gives any maximum of the density on a bond between two like atoms of a non-metal or metalloid to those atoms.", "Electrons between the atoms, as in an electride, count as an atom's unless the density has a maximum there.", "The remaining notes are on the crystal's structure and ground state.", "r²SCAN+U can choose the wrong magnetic order, or give one to a crystal that really has none."], "caution": "The crystal's structure or ground state is in some doubt; see the notes after the results.", "structure": {"cell": {"a": 3.832, "c": 12.286}, "sites": [["Ba", "1a", 0, 0, 0], ["Sr", "2g", 0, 0, 0.3033], ["Cu", "1d", 0.5, 0.5, 0.5], ["Cu", "2h", 0.5, 0.5, 0.1691], ["O", "2h", 0.5, 0.5, 0.3556], ["O", "4i", 0, 0.5, 0.1591]], "relaxed_in": "r²SCAN+U (U = 3 eV on Cu)", "starting_structure": "a calculated one from the Alexandria database"}, "values": {"mean_charges_e": {"Ba": 1.53, "Sr": 1.6, "Cu": 0.9, "O": -1.24}, "charges_of_unlike_sites_e": {"Cu1": 0.47, "Cu2": 1.11, "O1": -1.27, "O2": -1.22}, "mean_basin_volumes_Å3": {"Ba": 22.2, "Sr": 17.6, "Cu": 14.6, "O": 13.2}}, "ground_state": {"method": "r²SCAN+U", "program": "our DFT code", "energy_above_hull_meV_per_atom": 121, "magnetic_order": "ferrimagnetic", "kind_of_order_is_decided_in_this_method": false}, "notes_on_the_results": {"notes": ["The remaining notes are on the crystal's structure and ground state.", "The magnetic order is undecided, since the lowest states are too close to rank with confidence.", "The ground state's Fermi level lies about 0.5 eV below a gap of about 0.5 eV, with 2 holes between them for every 24 atoms.", "The crystal comes out as a metal with its U, which suits insulators: a U favours moments, and an order of charges or orbitals that would open a gap can be missed."]}, "run_times": {"this_property": ["Our DFT code, r²SCAN+U single point with Bader charges (24 atoms, 256 k-points, spin-polarised): 57 s on 16 vCPUs (AMD EPYC)."]}}